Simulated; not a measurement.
{"fragment": "CN", "formula": "CN", "face": "TiSi(210)", "about": "Part of a network of reactions for the thermal atomic layer deposition of TiSi on itself. The slab was cut from the crystal at rev-vdW-DF2's lattice (a = 6.520, b = 3.632, c = 4.994 Å), and is 8.2 Å thick, with its lowest 56% of atoms held and Si outermost. In rev-vdW-DF2 it had the lowest surface energy of 38 endings of 9 low-index faces that aren't polar, each in its smallest cell, at chemical potentials midway between those of the film's equilibria with its two neighbouring solids. In rev-vdW-DF2's tests of this slab with Cl, CO and an adatom, a finer k-mesh than the energies' moved an energy of adsorption by up to 0.005 eV (0.3%), a wider cell (where the site was the same) by 0.006 eV (0.4%), and more held layers by 0.03 eV (1.6%), where the percentages are of those energies' mean size.", "method": "Plane-wave PAW DFT. rev-vdW-DF2 made the structures and vibrations, from starts that learned potentials proposed, and r²SCAN+rVV10, optB88-vdW and RPBE are single points on those structures. optB88-vdW is close kin to rev-vdW-DF2, so their agreement shows little, and RPBE has no dispersion, so it binds large fragments too weakly. A star marks what is adsorbed. Each fragment is alone in its cell on a clean face, where a film that grows is crowded and rough. Energies are electronic, with no zero-point energy unless they say so. The slab is Ti32Si32, with its lowest 36 atoms held, in a cell of 0.97 nm² by 22.5 Å, with a dipole correction. Its k-mesh is 2×2 shifted for structures and 3×3 shifted for energies, which are extrapolated from a Gaussian smearing of 0.2 eV. Each energy had a search for lower electronic states. rev-vdW-DF2's also tested for a magnet, and the other methods have spin only where it found one. Free molecules and solids were relaxed in rev-vdW-DF2 too, in cells and meshes of their own, and each method has one cutoff for them and the slab. Atoms count as bonded within 1.22 times the sum of their covalent radii plus 0.1 Å, and hollows of different stacking aren't told apart. Wavenumbers are with the slab held still, so by the reduced mass the stretch of a bond to one of its atoms is too low, by up to about half where that atom is much the lighter.", "search": "The learned potential PET-MAD relaxed 40 starts, which were made by docking it at random sites. It then tried 16 changes to the lowest. Another learned potential relaxed 48 more starts. DFT relaxed 5 of the proposed structures.", "known_errors": ["Against 9 binding energies of H, O and small molecules on Ru, Rh and Ir, derived from measurements, the mean absolute error was 0.33 eV (29% of the mean size) in rev-vdW-DF2, 0.49 (43%) in r²SCAN+rVV10, 0.33 (29%) in optB88-vdW and 0.29 (25%) in RPBE. In rev-vdW-DF2, all of them were too strong. RPBE's error is mostly that of NH₃ and two alkanes, which it binds too weakly or not at all. In rev-vdW-DF2, 7 differences between them of over 0.2 eV (0.61 on average) were 25% off, and 100% had the right sign. So rev-vdW-DF2 missed our pass mark (0.2 eV and 25%, with differences under 50% off and 85% right in sign). Trends between faces are barely tested. No measured case had a halogen, a precursor or a large ligand, or was on Mo or a compound.", "A random 75 early fragments were searched again, about three times as hard and from another seed. In rev-vdW-DF2 that found a state over 0.1 eV lower (3% of a mean formation energy) in 6 of them, by at most 0.8 eV. The larger ones among them had had about 50 to 65 starts on PET-MAD, where later ones have 112."], "formation_energy_eV": {"reaction": "CH4(g) + NH3(g) → CN* + 3.5 H2(g)", "rev-vdW-DF2": 1.91, "r²SCAN+rVV10": 2.29, "optB88-vdW": 1.88, "RPBE": 2.68, "range": "0.80 eV, 37% of their mean size (0.41 eV without RPBE)", "signs": "agree"}, "in_rev-vdW-DF2": {"bonded": "C to 1 Si and 2 Ti; N to 1 Si and 2 Ti", "bonds_to_the_slab_Å": {"C1–Ti(s)": [2.02, 2.25], "C1–Si(s)": [2.11], "N2–Ti(s)": [2.03, 2.23], "N2–Si(s)": [2.19]}, "own_bonds_Å": {"C1–N2": 1.28}, "bader_charge_e": -1.6, "bader_charges_e": {"C1": -0.16, "N2": -1.44}, "work_function_eV": {"clean": 4.59, "with_it": 4.75}, "d_band_centre_of_the_bonded_atoms_when_clean_eV": 1.03, "largest_move_of_a_slab_atom_Å": 0.33, "wavenumbers_cm-1": "241 317 427 449 479 1377", "poses_and_their_eV_above_it_on_the_structures_mesh": [["C to 1 Si and 2 Ti; N to 1 Si and 2 Ti", 0.0], ["C to 1 Si and 2 Ti; N to 1 Si and 2 Ti", 0.13], ["C to 2 Ti; N to 1 Ti", 0.22], ["C to 2 Ti; N to 1 Ti", 0.28], ["C to 1 Si and 1 Ti; N to 1 Ti", 0.54]], "structure_Å": "C1 0.00 0.00 0.68; N2 -0.52 1.17 0.76; Si(s) -1.36 0.08 -0.93; Ti(s) 1.06 1.33 -0.80; Ti(s) 0.48 -1.71 -0.29; Ti(s) -1.66 2.51 -0.25"}, "run_times": ["a search for a fragment's poses with the learned potential PET-MAD (66 atoms): 151 s on 16 vCPUs (Intel Xeon).", "relaxations with a learned potential, and not DFT (66 atoms): 5 s on one shared H100.", "rev-vdW-DF2 relaxation of a slab, 6 runs (64 to 66 atoms): 33 to 131 s each on 16 vCPUs (AMD EPYC, Intel Xeon).", "rev-vdW-DF2 single point on a slab, with a search for lower electronic states, 3 runs (64 to 66 atoms): 15 to 281 s each on 16 vCPUs (AMD EPYC, Intel Xeon).", "r²SCAN+rVV10 single point on a slab, with a search for lower electronic states, 2 runs (64 to 66 atoms): 124 to 273 s each on 16 vCPUs (Intel Xeon).", "optB88-vdW single point on a slab, with a search for lower electronic states, 2 runs (64 to 66 atoms): 37 to 86 s each on 16 vCPUs (Intel Xeon).", "RPBE single point on a slab, with a search for lower electronic states, 2 runs (64 to 66 atoms): 28 to 58 s each on 16 vCPUs (Intel Xeon).", "rev-vdW-DF2 force constants of an adsorbate by finite differences in the DFT code (66 atoms): 225 s on 16 vCPUs (Intel Xeon)."]}